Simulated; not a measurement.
{"formula": "CeMgN2", "space_group": "Pnma", "property": "electric field gradients and quadrupole couplings", "method": {"name": "r²SCAN", "program": "dft", "known_error": "In our tests on 74 crystals, 83 quadrupole couplings of various elements lay typically 10% from the measured ones, and within 25% four times in five, though small ones can be far off."}, "notes": ["The gradients are for atoms at rest. Vzz is the tensor's principal value of largest size. A coupling is the size of eQVzz/h, for the isotope's tabulated quadrupole moment Q (Stone, IAEA, INDC(NDS)-0833, 2021). A site's number counts its element's sites in the structure's order.", "Spin–orbit coupling is left out, which can move the gradients at and beside Ce. In our tests it moved some heavy elements' by next to nothing, and Bi's in Bi₂Se₃ by over half."], "values": {"sites": {"Ce": {"Vzz_1e21_V_per_m2": -11.0, "asymmetry": 0.23}, "Mg": {"Vzz_1e21_V_per_m2": -1.03, "asymmetry": 0.56, "isotope": "25Mg", "quadrupole_coupling_size_MHz": 4.97, "highest_NQR_line_MHz": 1.41}, "N1": {"Vzz_1e21_V_per_m2": 0.54, "asymmetry": 0.0, "Vzz_axis": "at 43° to its shortest bond (to Mg)", "isotope": "14N", "quadrupole_coupling_size_MHz": 0.268, "highest_NQR_line_MHz": 0.201}, "N2": {"Vzz_1e21_V_per_m2": 1.32, "asymmetry": 0.12, "Vzz_axis": "at 52° to its shortest bond (to Mg)", "isotope": "14N", "quadrupole_coupling_size_MHz": 0.654, "highest_NQR_line_MHz": 0.51}}}, "structure": {"cell": {"a": 5.658, "b": 3.357, "c": 11.032}, "sites": [["Ce", "4c", 0.0951, 0.25, 0.1424], ["Mg", "4c", 0.3989, 0.25, 0.8987], ["N", "4c", 0.1243, 0.25, 0.7573], ["N", "4c", 0.2537, 0.25, 0.4942]], "relaxed_in": "r²SCAN", "starting_structure": "a guess, made by putting other elements into another crystal's structure, and relaxing or resizing it with learned potentials"}, "ground_state": {"method": "r²SCAN", "program": "dft", "energy_above_hull_meV_per_atom": 0, "magnetic_order": "none"}, "notes_on_the_results": {"notes": ["By Löwdin's projections, N1's p orbital along the axis of Vzz holds 1.43 electrons, and the two across it 1.42 each on average; N2's p orbital along the axis of Vzz holds 1.46 electrons, and the two across it 1.49 each on average. These counts move charge from anions to cations, so they compare only between sites with like neighbours, and to about 0.03 electron. In our tests an imbalance of under 0.2 electron followed the gradient poorly.", "The remaining notes are on the crystal's structure and ground state.", "At its size, the gap in r²SCAN is typically 20 to 40% too narrow, by our tests, and can be under half the real one."]}, "run_times": {"this_property": ["r²SCAN single point with electric field gradients (16 atoms, 210 k-points): 60 s on 4 vCPUs (Intel Xeon).", "r²SCAN single point (16 atoms, 210 k-points): 85 s on 4 vCPUs (Intel Xeon).", "Together these used 9.7 vCPU-minutes."]}}